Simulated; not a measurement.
{"formula": "Ba3CaBi6Se13", "space_group": "P2_1/m", "property": "electric field gradients and quadrupole couplings", "method": {"name": "r²SCAN+rVV10", "program": "dft", "known_error": "In our tests on 74 crystals, 83 quadrupole couplings of various elements lay typically 10% from the measured ones, and within 25% four times in five, though small ones can be far off."}, "notes": ["The gradients are for atoms at rest. Vzz is the tensor's principal value of largest size. A coupling is the size of eQVzz/h, for the isotope's tabulated quadrupole moment Q (Stone, IAEA, INDC(NDS)-0833, 2021, and for Bi arXiv:2503.19488). A site's number counts its element's sites in the structure's order. The gradients are calculated with harder PAW data than usual, which can change the gradients at elements other than Bi by about a tenth.", "Spin–orbit coupling is left out, which can move the gradients at and beside Bi. In our tests it moved some heavy elements' by next to nothing, and Bi's in Bi₂Se₃ by over half.", "The remaining notes are on the crystal's structure and ground state.", "The ground state's band edges weren't searched for again with spin–orbit coupling, so its gap with that may be too wide. The ground state's two gaps alone don't show whether spin–orbit coupling has inverted the bands.", "Without spin–orbit coupling, the gap in r²SCAN+rVV10 of a compound of Pb, Bi or Po can be far wider than the real one, as it is in PbTe and Bi₂Te₃.", "With spin–orbit coupling a gap in r²SCAN+rVV10 is usually too narrow, unless the bands are inverted, so it needn't be nearer the real one than the gap without."], "caution": "Some of these results are doubtful; see the notes after them.", "values": {"sites": {"Ba1": {"Vzz_1e21_V_per_m2": -4.72, "asymmetry": 0.34, "isotope": "137Ba", "quadrupole_coupling_size_MHz": 26.9, "highest_NQR_line_MHz": 13.7}, "Ba2": {"Vzz_1e21_V_per_m2": -2.41, "asymmetry": 0.3, "isotope": "137Ba", "quadrupole_coupling_size_MHz": 13.8, "highest_NQR_line_MHz": 6.98}, "Ba3": {"Vzz_1e21_V_per_m2": -3.99, "asymmetry": 0.73, "isotope": "137Ba", "quadrupole_coupling_size_MHz": 22.8, "highest_NQR_line_MHz": 12.4}, "Ca": {"Vzz_1e21_V_per_m2": 0.87, "asymmetry": 0.36, "isotope": "43Ca", "quadrupole_coupling_size_MHz": 0.857, "highest_NQR_line_MHz": 0.181}, "Bi1": {"Vzz_1e21_V_per_m2": -14.6, "asymmetry": 0.19, "Vzz_axis": "at 17° to its shortest bond (to Se)", "isotope": "209Bi", "quadrupole_coupling_size_MHz": 149, "highest_NQR_line_MHz": 24.8}, "Bi2": {"Vzz_1e21_V_per_m2": 2.06, "asymmetry": 0.04, "Vzz_axis": "along c", "isotope": "209Bi", "quadrupole_coupling_size_MHz": 21.0, "highest_NQR_line_MHz": 3.5}, "Bi3": {"Vzz_1e21_V_per_m2": -24.5, "asymmetry": 0.03, "Vzz_axis": "towards a neighbouring Se", "isotope": "209Bi", "quadrupole_coupling_size_MHz": 250, "highest_NQR_line_MHz": 41.7}, "Bi4": {"Vzz_1e21_V_per_m2": -20.4, "asymmetry": 0.09, "Vzz_axis": "along c", "isotope": "209Bi", "quadrupole_coupling_size_MHz": 208, "highest_NQR_line_MHz": 34.7}, "Bi5": {"Vzz_1e21_V_per_m2": -15.6, "asymmetry": 0.06, "Vzz_axis": "towards a neighbouring Se", "isotope": "209Bi", "quadrupole_coupling_size_MHz": 159, "highest_NQR_line_MHz": 26.4}, "Bi6": {"Vzz_1e21_V_per_m2": -24.6, "asymmetry": 0.1, "Vzz_axis": "towards a neighbouring Se", "isotope": "209Bi", "quadrupole_coupling_size_MHz": 251, "highest_NQR_line_MHz": 41.7}, "Se1": {"Vzz_1e21_V_per_m2": -17.5, "asymmetry": 0.03}, "Se2": {"Vzz_1e21_V_per_m2": 21.5, "asymmetry": 0.29}, "Se3": {"Vzz_1e21_V_per_m2": -18.5, "asymmetry": 0.58}, "Se4": {"Vzz_1e21_V_per_m2": 3.18, "asymmetry": 0.8}, "Se5": {"Vzz_1e21_V_per_m2": 23.3, "asymmetry": 0.03}, "Se6": {"Vzz_1e21_V_per_m2": -16.3, "asymmetry": 0.05}, "Se7": {"Vzz_1e21_V_per_m2": 4.29, "asymmetry": 0.62}, "Se8": {"Vzz_1e21_V_per_m2": 23.5, "asymmetry": 0.02}, "Se9": {"Vzz_1e21_V_per_m2": 6.75, "asymmetry": 0.02}, "Se10": {"Vzz_1e21_V_per_m2": -17.7, "asymmetry": 0.04}, "Se11": {"Vzz_1e21_V_per_m2": 26.0, "asymmetry": 0.25}, "Se12": {"Vzz_1e21_V_per_m2": -11.8, "asymmetry": 0.85}, "Se13": {"Vzz_1e21_V_per_m2": -24.7, "asymmetry": 0.38}}}, "structure": {"cell": {"a": 17.291, "b": 4.262, "c": 18.565, "beta": 90.62}, "sites": [["Ba", "2e", 0.0179, 0.25, 0.3436], ["Ba", "2e", 0.2368, 0.25, 0.1769], ["Ba", "2e", 0.7499, 0.25, 0.2663], ["Ca", "2e", 0.4873, 0.25, 0.2493], ["Bi", "2e", 0.1738, 0.25, 0.5243], ["Bi", "2e", 0.3988, 0.25, 0.9767], ["Bi", "2e", 0.4196, 0.25, 0.5784], ["Bi", "2e", 0.6697, 0.25, 0.6198], ["Bi", "2e", 0.8106, 0.25, 0.0442], ["Bi", "2e", 0.99, 0.25, 0.8831], ["Se", "2e", 0.1059, 0.25, 0.0348], ["Se", "2e", 0.1265, 0.25, 0.6645], ["Se", "2e", 0.225, 0.25, 0.3613], ["Se", "2e", 0.267, 0.25, 0.8752], ["Se", "2e", 0.3974, 0.25, 0.7237], ["Se", "2e", 0.4609, 0.25, 0.4085], ["Se", "2e", 0.517, 0.25, 0.0932], ["Se", "2e", 0.6301, 0.25, 0.7617], ["Se", "2e", 0.6879, 0.25, 0.944], ["Se", "2e", 0.6953, 0.25, 0.4444], ["Se", "2e", 0.8939, 0.25, 0.7671], ["Se", "2e", 0.9213, 0.25, 0.1739], ["Se", "2e", 0.9258, 0.25, 0.5142]], "relaxed_in": "r²SCAN+rVV10", "starting_structure": "a guess, made by putting other elements into another crystal's structure, and relaxing or resizing it with learned potentials"}, "ground_state": {"method": "r²SCAN+rVV10", "program": "dft", "energy_above_hull_meV_per_atom": 0, "magnetic_order": "none"}, "notes_on_the_results": {"notes": ["By Löwdin's projections, Bi3's p orbital along the axis of Vzz holds 0.80 electrons, and the two across it 0.75 each on average; Bi4's p orbital along the axis of Vzz holds 0.82 electrons, and the two across it 0.76 each on average; Bi6's p orbital along the axis of Vzz holds 0.81 electrons, and the two across it 0.76 each on average. These counts move charge from anions to cations, so they compare only between sites with like neighbours, and to about 0.03 electron. In our tests an imbalance of under 0.2 electron followed the gradient poorly.", "Where the asymmetry is near 1, Vzz's sign and axis say little."]}, "run_times": {"this_property": ["r²SCAN+rVV10 single point with electric field gradients (46 atoms, 32 k-points, 800 eV cutoff): 7.8 min on 16 vCPUs (Intel Xeon).", "r²SCAN+rVV10 single point (46 atoms, 32 k-points): 2.5 min on 16 vCPUs (Intel Xeon).", "Together these used 2.7 vCPU-hours."]}}